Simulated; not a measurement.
{"formula": "Ba3Zn3(TeO6)(PO4)2", "space_group": "P321", "property": "effective masses", "method": {"name": "r²SCAN without spin–orbit coupling or phonons, as the bare bands' conductivity masses, averaged over each edge's carriers at 300 K", "program": "The DFT code and BoltzTraP2 26.3.1"}, "notes": ["A carrier's mass is the harmonic mean over directions.", "The distance to the next band is the least at one k-point, among the states within 0.1 eV of the edge.", "The remaining notes are on the crystal's structure and ground state.", "The gap in r²SCAN is typically 20 to 30% too narrow, by our tests."], "caution": "Some of these results are doubtful; see the notes after them.", "structure": {"cell": {"a": 8.485, "c": 5.296}, "sites": [["Ba", "3e", 0.438, 0, 0], ["Zn", "3f", 0.7656, 0, 0.5], ["P", "2d", "1/3", "2/3", 0.5351], ["Te", "1a", 0, 0, 0], ["O", "2d", "1/3", "2/3", 0.2464], ["O", "6g", 0.0983, 0.2164, 0.207], ["O", "6g", 0.188, 0.7072, 0.645]], "relaxed_in": "r²SCAN", "starting_structure": "a measured one from the Crystallography Open Database"}, "values": {"electron_mass_mₑ": 0.54, "electron_masses_by_direction_mₑ": {"in the ab plane": 0.53, "along c": 0.56}, "electron_density_of_states_mass_mₑ": 0.53, "effective_density_of_conduction_states_at_300_K_per_cm3": 9.6e+18, "conduction_bottom_at": "Γ", "distance_to_the_next_conduction_band_eV": 1.8, "hole_mass_mₑ": 4.4, "hole_masses_by_direction_mₑ": {"in the ab plane": 11, "along c": 2.0}, "hole_density_of_states_mass_mₑ": 6.7, "effective_density_of_valence_states_at_300_K_per_cm3": 4.3e+20, "valence_top_at": "H", "distance_to_the_next_valence_band_eV": 0.0}, "ground_state": {"method": "r²SCAN", "program": "dft", "energy_above_hull_meV_per_atom": 0, "magnetic_order": "none"}, "notes_on_the_results": {"on_the_method": {"known_error": "We have no test on bands as narrow as its holes', whose masses depend strongly on the functional, and whose real carriers often hop as small polarons, while in our tests the electrons' masses of 12 semiconductors were 8% off HSE06's."}}, "run_times": {"this_property": ["r²SCAN single point with band energies, 5 runs (23 atoms, 36 k-points): from 17 s (bands at 31 k-points) to 73 s (bands at 320 k-points) on 16 vCPUs, summing to 3.8 min.", "BoltzTraP2, band interpolation and Boltzmann transport (23 atoms, 4 bands, 319 irreducible k-points): 5 s on 4 vCPUs (Intel Xeon).", "Together these used 62 vCPU-minutes."]}}